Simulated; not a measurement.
{"formula": "SmTmS3", "space_group": "Pnma", "property": "effective masses", "method": {"name": "r²SCAN without spin–orbit coupling or phonons, as the bare bands' conductivity masses, averaged over each edge's carriers at 300 K", "program": "Our DFT code and BoltzTraP2 26.3.1", "known_error": "We have no test with 4f electrons in the core, and in our tests against HSE06 with spin–orbit coupling, r²SCAN's mean masses were 8% off for the electrons of 12 semiconductors and 13% off for the holes of nine, which were mostly too light."}, "notes": ["A carrier's mass is the harmonic mean over directions.", "The distance to the next band is the least at one k-point, among the states within 0.1 eV of the edge.", "Real 4f levels, which are left out, can lie within the gap, and then take the place of a band edge.", "Coordinates of k are in the reciprocal axes of the conventional cell.", "The remaining notes are on the crystal's structure and ground state.", "Sm and Tm are calculated as trivalent, with their 4f electrons held in the core, so those moments and levels are left out. Their PAW files are pslibrary's, regenerated with an added f projector that was set by agreement with VASP.", "Sm's empty 4f level may really lie below the conduction band, and narrow the gap. Tm's empty 4f level may really lie below the conduction band, and narrow the gap."], "values": {"electron_mass_mₑ": 0.39, "electron_masses_by_direction_mₑ": {"along b": 0.35, "along c": 0.39, "along a": 0.43}, "electron_density_of_states_mass_mₑ": 0.38, "effective_density_of_conduction_states_at_300_K_per_cm3": 6e+18, "conduction_bottom_at": "Γ", "distance_to_the_next_conduction_band_eV": 0.64, "hole_mass_mₑ": 0.93, "hole_masses_by_direction_mₑ": {"along a": 0.73, "along b": 0.99, "along c": 1.2}, "hole_density_of_states_mass_mₑ": 2.1, "effective_density_of_valence_states_at_300_K_per_cm3": 7.5e+19, "valence_top_at": "near k = (0.42, 0, 0)", "distance_to_the_next_valence_band_eV": 0.0}, "structure": {"cell": {"a": 7.314, "b": 3.918, "c": 15.191}, "sites": [["Sm", "4c", 0.1429, 0.25, 0.2011], ["Tm", "4c", 0.2694, 0.25, 0.957], ["S", "4c", 0.0121, 0.25, 0.3953], ["S", "4c", 0.1503, 0.25, 0.7848], ["S", "4c", 0.3745, 0.25, 0.5623]], "relaxed_in": "r²SCAN", "starting_structure": "a calculated one from the Alexandria database"}, "ground_state": {"method": "r²SCAN", "program": "our DFT code", "energy_above_hull_meV_per_atom": 9, "magnetic_order_without_4f_moments": "none"}, "notes_on_the_results": {"notes": ["The valence band comes within 0.02 eV of its top at Γ too.", "The remaining notes are on the crystal's structure and ground state.", "At its size, the gap in r²SCAN is typically 20 to 40% too narrow, by our tests, and can be under half the real one."]}, "run_times": {"this_property": ["Our DFT code, r²SCAN single point with band energies, 6 runs (20 atoms, 24 k-points): from 6 s (bands at 32 k-points) to 57 s (bands at 320 k-points) on 16 vCPUs, summing to 2.9 min.", "BoltzTraP2, band interpolation and Boltzmann transport (20 atoms, 6 bands, 593 irreducible k-points): 9 s on 4 vCPUs (AMD EPYC).", "Together these used 47 vCPU-minutes."]}}